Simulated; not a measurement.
{"formula": "Ni5PdPt6", "space_group": "Immm", "property": "plasma frequency and Fermi velocity", "method": {"name": "r²SCAN", "program": "The DFT code and BoltzTraP2 26.3.1", "known_error": "In our tests on 28 metals, its plasma frequencies missed the measured ones by 13% in the median and were mostly too high, most of all in the magnets Fe and FeSn, at 1.7 and 2.6 times the measured."}, "notes": ["BoltzTraP2 interpolated the bands from 12423 irreducible k-points. The sums over the Fermi surface are at 300 K, without spin–orbit coupling. The plasma frequency is Drude's, unscreened. All electrons are taken to have one mean free path λ, which isn't calculated. Correlations that make electrons heavier are left out.", "These are the figures of the magnetic order that is given, and can change much with that order.", "The remaining notes are on the crystal's structure and ground state.", "r²SCAN can give a metal moments that are too large, or that the real one lacks, and can choose the wrong order."], "values": {"plasma_frequency_eV": 5.56, "rms_fermi_velocity_1e5_m_per_s": 4.01, "resistivity_times_mean_free_path_1e-16_ohm_m2": 8.18, "lowest_plasma_frequency_eV": 4.97, "highest_plasma_frequency_eV": 5.92, "resistivity_times_mean_free_path_along_best_axis_1e-16_ohm_m2": 7.52, "resistivity_times_mean_free_path_along_worst_axis_1e-16_ohm_m2": 9.33, "spin_polarisation_of_current_percent": 29}, "structure": {"cell": {"a": 3.844, "b": 7.316, "c": 11.501}, "sites": [["Ni", "2a", 0, 0, 0], ["Ni", "4i", 0, 0, 0.3362], ["Ni", "4j", 0.5, 0, 0.1731], ["Pd", "2d", 0.5, 0, 0.5], ["Pt", "4h", 0, 0.2661, 0.5], ["Pt", "8l", 0, 0.2406, 0.1686]], "relaxed_in": "r²SCAN", "starting_structure": "a calculated one from the Alexandria database"}, "ground_state": {"method": "r²SCAN", "program": "dft", "energy_above_hull_meV_per_atom": 17, "magnetic_order": "ferromagnetic"}, "notes_on_the_results": {"notes": ["The plasma frequency is 5.92 eV along a, 5.75 along c and 4.97 along b, with a root mean square of 5.56.", "The resistivity times λ is 7.52 × 10⁻¹⁶ Ω m² along a, 7.90 along c and 9.33 along b, with a harmonic mean of 8.18.", "The mean plasma frequency is 4.46 eV for the majority spin and 3.32 eV for the minority spin, which add in squares. In these sums the two spins have 0.18 and 0.82 states per eV and atom, with root-mean-square velocities of 7.66 and 2.64 × 10⁵ m/s. With one relaxation time, the current's spin polarisation is 29%, in favour of the majority spin."]}, "run_times": {"this_property": ["r²SCAN single point with band energies, 63 runs (12 atoms, 540 k-points, spin-polarised): from 23 s (bands at 78 k-points) to 3.1 min (bands at 326 k-points) on 16 vCPUs, summing to 62 min.", "BoltzTraP2, band interpolation and Boltzmann transport, 4 runs (12 atoms): from 17 s (21 bands, 78 irreducible k-points) to 36 s (22 bands, 1,513 irreducible k-points) on 4 vCPUs, summing to 1.9 min.", "BoltzTraP2, band interpolation and Boltzmann transport, 2 runs (12 atoms, 23 bands): 1.7 min (4,246 irreducible k-points) and 11 min (12,423 irreducible k-points) on 32 vCPUs.", "Together these used 24 vCPU-hours."]}}